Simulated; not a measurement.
{"material": "amorphous SiO₂/largely crystalline HfO₂ with an oxide layer of Te", "family": "dipole layers between amorphous silica and largely crystalline hafnia", "design": {"dopant": "Te", "codopant": null, "share": 50}, "added_cations_1e14_per_cm2": {"Te": 7.26}, "method": "Learned potentials made this structure. NEP89 quenched the two films, and PET-MAD relaxed them, and then, with every mass set to 25 u, melted the middle of the stack at 5000 K, held it at 3200 K for 4.5 ps, cooled it to 1400 K in 9 ps and then to 100 K, and relaxed it. r²SCAN at 500 eV (PAW, Γ point, dipole correction) then relaxed it for up to 12 steps, towards 0.12 eV/Å. Atoms tagged 0 stayed where the potentials put them, and those tagged 2 moved as one body. The undoped stacks' and crystalline oxides' values were calculated beforehand in the DFT code, with the same PAW files. A threshold shift is the vacuum step of a blank, which is the same stack with a layer of HfO₂, less this stack's.", "check_against_measurements": "This method missed its check: for six elements, differences between mean shifts were 0.32 V off, where 0.25 was allowed and predicting no change gives 0.44. That supports a large change's direction, and not its size. The other quantities are unchecked. No measured shift was compared for Te.", "limits": "There is no silicon channel, gate metal or fixed charge, and the layer was put at the interface by hand. The potentials have no explicit long-range electrostatics. PET-MAD's energies favour large dipoles more than r²SCAN's do, so it probably exaggerates differences between layers. The slab's free faces can set its gap. The melt's height is fixed by an assumed volume for each oxide, which the added thickness mostly repeats.", "note": "This is one small glass. Its step scatters from glass to glass by 0.6 to 1.2 V, depending on the layer, so only the mean of many is a prediction. A state's shares are as the DFT code divides it among the atoms, and another division would give other shares.", "zero_of_the_shifts": "The blank only adds HfO₂ to HfO₂, which should shift nothing, yet its vacuum step lies 0.26 ± 0.05 V from that of the stack with no layer, for an unknown cause. So the zero of these shifts is unsure by about that much, and those from the blank were mostly more negative than the measured ones.", "threshold_shift_of_all_cells_V": {"mean": -0.907, "standard_error": 0.072, "cells": 128, "mean_from_the_stack_with_no_layer": -0.642}, "r2SCAN": {"vacuum_step_hafnia_less_silica_eV": -1.181, "slab_gap_eV": 3.02, "highest_filled_state_shares": {"O": 0.78, "Si": 0.02, "Hf": 0.02, "Te": 0.18}, "lowest_empty_state_shares": {"O": 0.45, "Si": 0.01, "Hf": 0.04, "Te": 0.5}, "threshold_shift_V": -0.596, "largest_force_left_eV_per_angstrom": 0.085, "dopants": {"Te": {"effective_coordination_number": 3.13, "oxygen_bond_angstrom": 1.917, "share_of_its_oxygens_on_Si": 0.35, "share_of_its_oxygens_on_Hf": 0.52}}, "Si_O_Si_bridges": 40, "oxygens_on_one_Si": 16, "O_O_bonds": 0}, "structure_from_the_learned_potentials": {"cell_angstrom": [10.5, 10.5, 31.0], "elements": "O O Si O Si Si Si O O O O Si O O O O O O O Si O Si O Si O Si Si O O Si O Si O O O O O Si O O Si O Si Si O O Si O O O O Si Si O O O Si O Si O O O O O O O O Si O Si Si O O O O O Hf O O Hf Hf Hf O O Hf O O O O O Hf O O Hf Hf Hf Hf O O O O O Hf O Hf O O O Hf O O O O O O O Hf Hf Hf Hf Hf O Hf Hf O O O O O O Hf O O Hf O O O Hf O O Hf O O O Te Te O O O O O O O Te O O O Te Te O O Te O O Te Te O O", "tags": "101011100100100101101010100100100100001110111010000001001110011101100010112121111111211222211212121111211221211222221111112121111111211112211111111111111111111111111111", "positions_angstrom": [[3.659, 1.459, 10.355], [4.858, 1.587, 7.927], [5.175, 7.13, 9.709], [4.294, 5.002, 7.005], [8.634, 0.847, 11.279], [8.311, 1.092, 15.085], [9.892, 7.53, 11.865], [9.667, 4.363, 6.409], [8.791, 8.791, 8.553], [9.664, 0.935, 12.459], [9.619, 6.216, 8.073], [8.195, 3.984, 7.03], [4.376, 6.863, 11.139], [8.882, 0.385, 5.458], [7.023, 5.058, 6.674], [8.031, 2.226, 10.752], [2.601, 3.229, 6.193], [9.315, 10.324, 14.759], [7.05, 4.499, 11.056], [2.325, 1.642, 6.294], [1.904, 4.931, 11.763], [7.65, 1.052, 6.304], [0.151, 8.613, 12.734], [9.894, 7.629, 8.809], [7.37, 10.311, 11.486], [5.708, 5.776, 7.262], [1.197, 8.036, 6.533], [0.269, 3.685, 13.308], [0.794, 8.129, 8.131], [0.125, 5.529, 6.979], [6.284, 8.251, 10.116], [8.999, 10.402, 8.558], [2.305, 1.253, 7.897], [2.78, 6.273, 13.873], [0.942, 1.291, 5.552], [7.701, 0.554, 7.856], [5.988, 5.991, 8.849], [3.509, 1.893, 8.804], [6.026, 2.578, 12.725], [4.636, 4.788, 12.472], [3.076, 4.921, 12.952], [0.524, 9.231, 5.681], [7.033, 8.752, 11.468], [3.439, 0.517, 11.648], [1.151, 3.838, 15.821], [8.339, 3.732, 8.627], [1.349, 3.11, 14.419], [3.242, 3.494, 8.814], [4.696, 9.592, 7.37], [5.389, 7.23, 6.6], [7.774, 2.646, 6.251], [4.857, 0.524, 6.669], [4.173, 8.086, 7.278], [9.804, 4.205, 10.823], [3.883, 7.493, 8.771], [3.593, 0.827, 5.685], [8.31, 3.73, 10.282], [10.114, 6.083, 12.571], [0.288, 4.691, 12.043], [1.544, 5.079, 7.639], [6.196, 0.616, 5.77], [8.516, 2.515, 14.296], [2.823, 3.56, 13.816], [10.318, 7.392, 10.331], [0.556, 6.672, 5.912], [9.459, 0.263, 10.025], [1.279, 1.532, 14.544], [10.387, 0.167, 6.038], [2.803, 8.039, 6.417], [2.924, 4.26, 7.408], [6.168, 4.145, 12.43], [10.269, 0.291, 7.648], [5.008, 9.714, 22.201], [8.474, 1.022, 22.762], [6.034, 4.477, 23.718], [1.556, 6.095, 19.216], [1.76, 6.223, 24.695], [5.917, 2.149, 18.151], [7.74, 6.483, 15.804], [1.228, 6.149, 21.152], [1.015, 4.513, 17.673], [0.564, 10.484, 13.493], [2.795, 9.523, 18.845], [8.448, 7.823, 22.659], [9.445, 0.975, 24.473], [4.157, 0.597, 15.769], [4.985, 2.729, 22.241], [6.033, 0.976, 23.725], [8.231, 2.724, 24.82], [3.089, 7.975, 24.656], [6.922, 6.229, 23.1], [1.806, 3.163, 18.843], [9.662, 6.256, 20.485], [1.76, 9.72, 24.698], [3.962, 7.985, 22.735], [6.923, 2.726, 23.1], [1.793, 2.779, 20.771], [8.229, 6.219, 24.815], [4.921, 6.22, 22.237], [7.094, 5.992, 21.0], [9.399, 2.762, 19.571], [0.527, 8.21, 21.321], [9.446, 4.475, 24.46], [1.929, 0.333, 12.054], [1.864, 7.297, 15.455], [3.085, 0.973, 24.646], [0.008, 2.717, 23.757], [1.037, 8.336, 17.448], [6.923, 9.727, 23.103], [8.448, 4.568, 22.703], [2.452, 6.297, 22.852], [8.228, 9.721, 24.826], [0.007, 6.222, 23.759], [0.007, 9.721, 23.768], [6.032, 7.977, 23.727], [0.72, 4.47, 25.533], [3.971, 4.436, 22.821], [4.011, 0.98, 22.786], [2.777, 10.067, 16.648], [8.845, 4.412, 20.682], [2.941, 7.439, 18.556], [8.124, 7.99, 18.823], [9.445, 7.975, 24.469], [9.108, 8.18, 20.686], [3.087, 4.477, 24.645], [6.999, 4.892, 13.647], [2.987, 7.868, 20.774], [2.517, 9.711, 22.755], [2.256, 6.037, 16.928], [1.079, 0.552, 17.337], [1.847, 9.819, 20.694], [3.083, 1.019, 20.894], [0.719, 0.975, 25.542], [9.008, 1.103, 20.771], [7.797, 8.978, 16.284], [0.354, 4.22, 21.272], [2.93, 4.527, 21.064], [1.759, 2.722, 24.693], [0.718, 7.969, 25.54], [7.889, 0.81, 19.032], [8.069, 2.886, 17.902], [5.825, 9.611, 18.045], [7.567, 2.701, 21.192], [2.536, 2.696, 22.85], [5.16, 1.73, 14.424], [10.25, 9.76, 17.586], [1.835, 9.32, 14.972], [10.232, 9.767, 19.552], [6.736, 0.652, 14.714], [9.553, 4.293, 17.536], [0.522, 1.072, 21.105], [7.251, 4.562, 19.024], [4.89, 6.541, 18.98], [8.32, 4.362, 14.969], [3.511, 8.166, 16.636], [10.307, 7.273, 15.36], [8.288, 7.821, 11.807], [6.769, 7.931, 17.547], [5.673, 5.129, 19.995], [6.012, 8.445, 12.754], [4.346, 0.649, 13.026], [4.157, 8.216, 12.451], [7.829, 9.779, 21.172], [4.006, 9.536, 11.1], [8.599, 7.893, 14.85], [6.006, 0.645, 19.23], [8.592, 1.435, 16.637], [7.112, 3.768, 16.255]]}, "structure_after_r2SCAN": {"cell_angstrom": [10.5, 10.5, 31.0], "elements": "O O Si O Si Si Si O O O O Si O O O O O O O Si O Si O Si O Si Si O O Si O Si O O O O O Si O O Si O Si Si O O Si O O O O Si Si O O O Si O Si O O O O O O O O Si O Si Si O O O O O Hf O O Hf Hf Hf O O Hf O O O O O Hf O O Hf Hf Hf Hf O O O O O Hf O Hf O O O Hf O O O O O O O Hf Hf Hf Hf Hf O Hf Hf O O O O O O Hf O O Hf O O O Hf O O Hf O O O Te Te O O O O O O O Te O O O Te Te O O Te O O Te Te O O", "tags": "101011100100100101101010100100100100001110111010000001001110011101100010112121111111211222211212121111211221211222221111112121111111211112211111111111111111111111111111", "positions_angstrom": [[3.561, 1.359, 10.333], [4.858, 1.587, 7.927], [5.152, 7.105, 9.703], [4.294, 5.002, 7.005], [8.524, 0.832, 11.252], [7.988, 0.959, 15.048], [9.748, 7.453, 11.852], [9.667, 4.363, 6.409], [8.791, 8.791, 8.553], [9.494, 0.972, 12.474], [9.619, 6.216, 8.073], [8.195, 3.984, 7.03], [4.394, 6.778, 11.131], [8.882, 0.385, 5.458], [7.023, 5.058, 6.674], [7.842, 2.153, 10.676], [2.601, 3.229, 6.193], [9.002, 10.202, 14.703], [6.805, 4.381, 11.022], [2.325, 1.642, 6.294], [1.704, 4.788, 11.763], [7.65, 1.052, 6.304], [-0.047, 8.575, 12.707], [9.894, 7.629, 8.809], [7.319, 10.252, 11.482], [5.708, 5.776, 7.262], [1.197, 8.036, 6.533], [0.03, 3.586, 13.31], [0.794, 8.129, 8.131], [0.125, 5.529, 6.979], [6.193, 8.289, 10.078], [8.999, 10.402, 8.558], [2.305, 1.253, 7.897], [2.498, 6.172, 13.87], [0.942, 1.291, 5.552], [7.701, 0.554, 7.856], [5.988, 5.991, 8.849], [3.509, 1.893, 8.804], [5.767, 2.482, 12.732], [4.396, 4.696, 12.502], [2.837, 4.813, 12.985], [0.524, 9.231, 5.681], [6.935, 8.715, 11.45], [3.218, 0.406, 11.597], [0.747, 3.714, 15.817], [8.339, 3.732, 8.627], [1.084, 3.008, 14.436], [3.242, 3.494, 8.814], [4.696, 9.592, 7.37], [5.389, 7.23, 6.6], [7.774, 2.646, 6.251], [4.857, 0.524, 6.669], [4.173, 8.086, 7.278], [9.581, 4.145, 10.864], [3.883, 7.493, 8.771], [3.593, 0.827, 5.685], [8.121, 3.676, 10.271], [9.981, 6.022, 12.571], [0.09, 4.6, 12.06], [1.544, 5.079, 7.639], [6.196, 0.616, 5.77], [8.275, 2.405, 14.324], [2.57, 3.481, 13.888], [10.255, 7.357, 10.338], [0.556, 6.672, 5.912], [9.422, 0.277, 10.033], [1.073, 1.426, 14.578], [10.387, 0.167, 6.038], [2.803, 8.039, 6.417], [2.924, 4.26, 7.408], [5.929, 4.042, 12.417], [10.269, 0.291, 7.648], [4.312, 9.536, 22.139], [7.744, 0.851, 22.716], [5.32, 4.298, 23.665], [0.91, 5.948, 19.151], [1.045, 6.044, 24.641], [5.376, 1.97, 18.026], [7.342, 6.445, 15.874], [0.56, 5.993, 21.09], [0.463, 4.39, 17.641], [0.345, 10.425, 13.474], [2.28, 9.37, 18.821], [7.731, 7.641, 22.592], [8.73, 0.796, 24.419], [3.845, 0.393, 15.686], [4.286, 2.551, 22.184], [5.318, 0.797, 23.672], [7.516, 2.545, 24.766], [2.375, 7.796, 24.603], [6.208, 6.05, 23.046], [1.166, 3.007, 18.805], [8.989, 6.103, 20.445], [1.046, 9.541, 24.645], [3.264, 7.801, 22.696], [6.209, 2.547, 23.047], [1.108, 2.62, 20.731], [7.514, 6.04, 24.762], [4.225, 6.044, 22.194], [6.39, 5.751, 20.942], [8.745, 2.634, 19.531], [-0.146, 8.047, 21.309], [8.732, 4.296, 24.406], [1.706, 0.331, 12.03], [1.468, 7.171, 15.407], [2.371, 0.794, 24.592], [-0.706, 2.538, 23.703], [0.554, 8.159, 17.392], [6.209, 9.548, 23.05], [7.738, 4.389, 22.657], [1.756, 6.118, 22.806], [7.514, 9.542, 24.772], [-0.707, 6.043, 23.706], [-0.708, 9.542, 23.714], [5.318, 7.798, 23.673], [0.006, 4.291, 25.479], [3.271, 4.265, 22.776], [3.306, 0.804, 22.744], [2.409, 9.949, 16.599], [8.175, 4.268, 20.651], [2.349, 7.291, 18.516], [7.531, 7.811, 18.748], [8.731, 7.796, 24.415], [8.468, 8.029, 20.629], [2.373, 4.298, 24.591], [6.806, 4.793, 13.594], [2.301, 7.679, 20.722], [1.823, 9.538, 22.704], [1.755, 5.901, 16.891], [0.653, 0.376, 17.255], [1.209, 9.651, 20.625], [2.384, 0.859, 20.846], [0.005, 0.796, 25.488], [8.328, 0.967, 20.745], [7.298, 8.905, 16.227], [-0.329, 4.066, 21.248], [2.249, 4.355, 21.01], [1.044, 2.543, 24.639], [0.004, 7.79, 25.486], [7.297, 0.624, 18.975], [7.5, 2.699, 17.832], [5.271, 9.44, 17.963], [6.878, 2.537, 21.13], [1.837, 2.521, 22.803], [4.845, 1.583, 14.394], [9.818, 9.609, 17.506], [1.484, 9.206, 14.938], [9.721, 9.573, 19.454], [6.432, 0.536, 14.626], [9.005, 4.092, 17.394], [-0.179, 0.914, 21.07], [6.646, 4.417, 18.91], [4.299, 6.364, 18.9], [8.011, 4.214, 15.007], [3.031, 8.019, 16.614], [9.877, 7.211, 15.279], [8.135, 7.704, 11.761], [6.261, 7.768, 17.401], [5.044, 4.918, 19.845], [5.866, 8.459, 12.703], [4.15, 0.472, 12.963], [4.033, 8.113, 12.423], [7.173, 9.616, 21.109], [3.697, 9.379, 11.079], [8.168, 7.82, 14.827], [5.419, 0.467, 19.113], [8.168, 1.256, 16.627], [6.659, 3.588, 16.124]]}, "run_times": ["melt and quench of 2 cells with the learned potential PET-MAD, 64 runs (168 atoms): 2,813 to 6,024 s each on 4 vCPUs (AMD EPYC, Intel Xeon).", "r²SCAN relaxation, 128 runs (168 atoms): 122 to 810 s each on 16 vCPUs (AMD EPYC, Intel Xeon).", "HSE06 single point, 4 runs (168 atoms): 427 to 714 s each on 16 vCPUs (AMD EPYC, Intel Xeon)."]}